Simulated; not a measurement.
{"formula": "La2IrAuZn4", "space_group": "Amm2", "property": "orbital make-up of the electronic states", "method": {"name": "r²SCAN, with Löwdin's projections of the states", "program": "our DFT code", "known_error": "In our tests on 61 crystals, our DFT code and VASP agreed within 0.05 eV on a centre and 1 point on a share nine times in ten, but another choice of orbitals often changes a share by 10 to 60% of itself, and typically moves a centre by 0.1 eV, or by 0.3 for an early metal's d and 0.7 for a metal's p."}, "notes": ["Our DFT code projects the states on free atoms' orbitals, made orthogonal by Löwdin's method, and our own script averages over energy, so counts and shares are approximate.", "A shell's centre is the mean energy of the middle 80% of its filled states, over all its element's atoms, and its marks are the means around their 10% and 90% points. Its count includes its share of the bonds, so a formally empty shell has one too.", "In our tests against measurement (in arXiv:1505.05245 and arXiv:2007.11150), r²SCAN put the d states of Zn and Cd 1.6 to 3.2 eV too high.", "Energies are from the Fermi level, and states are counted down to −12 eV, or −17 for La 5d and Zn 3d. A shell may have gaps between its marks, so its centre is a mean and needn't be a level. Weight in a distant band can pull a mark far out, and the centre too.", "Densities of states are of both spins, and are converged to about 5%, except beside narrow peaks and in dips. Those at the Fermi level are averaged over about 0.1 eV, so beside a steep edge they take in its tail.", "The d shell of La is wide enough to take in part of the neighbours' states, so its weight in the filled states and at the Fermi level can be too high.", "The f shell of La is empty in the free atom, so its count is mixed in from other states, and its weight in the filled states and at the Fermi level depends much on the projection.", "These states are calculated without spin–orbit coupling, which would split Au 5d and Ir 5d."], "caution": "Some of these results are doubtful; see the notes after them.", "values": {"filled_shells": {"La 5d": {"electrons_per_atom": 2.7, "centre_eV": -2.59, "lower_mark_eV": -6.2, "upper_mark_eV": -0.3}, "La 4f": {"electrons_per_atom": 0.2, "centre_eV": -1.75, "lower_mark_eV": -5.3, "upper_mark_eV": -0.2}, "Ir 5d": {"electrons_per_atom": 8.3, "centre_eV": -2.36, "lower_mark_eV": -4.2, "upper_mark_eV": -1.1}, "Au 5d": {"electrons_per_atom": 9.6, "centre_eV": -5.33, "lower_mark_eV": -6.7, "upper_mark_eV": -4.3}, "Zn 3d": {"electrons_per_atom": 10.0, "centre_eV": -7.31, "lower_mark_eV": -7.6, "upper_mark_eV": -6.9}}, "states_at_the_fermi_level_per_eV_per_atom": 0.5, "mean_states_per_eV_per_atom_in_ranges_from_the_fermi_level": {"−1.5 to 0 eV": 0.5, "−0.3 to 0 eV": 0.56, "0 to 0.3 eV": 0.47, "0 to 1.5 eV": 0.49}, "shares_at_the_fermi_level_percent": {"La 5d": 41, "Ir 5d": 10, "La 4f": 6, "Au 5d": 1, "Zn 3d": 1, "the rest": 40}, "states_at_the_fermi_level_per_eV_per_atom_of_its_element": {"La 5d": 0.82, "La 4f": 0.12, "Ir 5d": 0.4, "Au 5d": 0.055, "Zn 3d": 0.01}}, "structure": {"cell": {"a": 7.248, "b": 4.417, "c": 10.046}, "sites": [["La", "2a", 0, 0, 0], ["La", "2b", 0.5, 0, 0.1491], ["Ir", "2a", 0, 0, 0.2774], ["Au", "2b", 0.5, 0, 0.8585], ["Zn", "4c", 0.185, 0, 0.7106], ["Zn", "4c", 0.3012, 0, 0.4295]], "relaxed_in": "r²SCAN", "starting_structure": "a calculated one from the Open Quantum Materials Database"}, "ground_state": {"method": "r²SCAN", "program": "our DFT code", "energy_above_hull_meV_per_atom": 35, "magnetic_order": "none"}, "notes_on_the_results": {"notes": ["Within 1.5 eV of the Fermi level the density of states, per eV and atom and averaged over about 0.1 eV, is highest (0.73) at +1.00 eV. It stays above half of that from −1.53 to +1.23 eV, which reaches beyond those 1.5 eV. Within 1.5 eV of the Fermi level it is lowest (0.26) at +1.40 eV.", "The rest of the states lies in shells that aren't named, such as most elements' outer s, or in no orbital, as between the atoms. At the Fermi level it is so large that the named shells are a poor description. Most metals' empty p shells aren't projected on, so their neighbours' counts and shares take in part of that weight."]}, "run_times": {"this_property": ["Our DFT code, r²SCAN single point with density of states (8 atoms, 405 k-points, 2,304-point k-mesh for the density of states): 47 s on 16 vCPUs (AMD EPYC)."]}}